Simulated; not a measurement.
{"film": "amorphous In–Zn oxide (In:Zn = 5:1)", "defect": "one added H", "method": "Plane-wave PAW DFT in VASP 6.6.1, with the potentials In_d, Ga_d_GW, Zn, O and H, at 450 eV, in a periodic amorphous cell of about 72 metal atoms, made self-consistent at the one k-point (¼, ¼, ¼). Each run begins with a rough one in PBEsol, which in a charged cell gives a BRMIX warning, as it starts from neutral atoms. Every run is a single point at a structure that r²SCAN relaxed in our DFT code, in a cell that a learned potential had quenched. A defect's structure is a minimum from a search about one site. It needn't be the lowest there, nor its charge the stable one. The cell has one defect for about 100 O, and a uniform background cancels any charge. Its O are matched to the perfect film's by the least movement, which also names any vacant site, and a distance from the defect is from the nearest of that site and its H. r²SCAN and LAK are meta-GGAs, and HSE06 is a screened hybrid. A quadrupole coupling, as NMR sees it, is C_Q = eQV_zz/h, where V_zz is the largest principal value in size of the electric field gradient at the nucleus, with the atoms at rest and no spin. η is that tensor's asymmetry, from 0 to 1, and near 1 the sign of C_Q means little. Q is 2.85783 for ²H, −25.58 for ¹⁷O, 772 for ¹¹⁵In, 107 for ⁷¹Ga and 122 for ⁶⁷Zn, in mb (Pyykkö, Mol. Phys. 116, 1328, 2018), the last good to 8%. The cores are frozen, so their polarisation is left out. The atoms described are any H, any hydroxyl's O, the nearest metal to any H on metal and, where electrons are trapped, the nearby metal or pair of metals whose spheres gain most s electrons in r²SCAN. Beside an H, those must also match the metals that hold the electrons in our DFT code. If that leaves no O or no metal, the most changed one is added, which is that within 4 Å whose 1s level the defect moves most, up or down. In, Ga and Zn count as bonded to O within 2.65, 2.35 and 2.5 Å, and to H within 2.45, 2.2 and 2.25, and H to O within 1.3.", "film's_making": "The film is modelled by 7 cubic, periodic and stoichiometric cells of 174 atoms, with no surface and no hydrogen of their own. A learned potential cooled each from a melt, at 30 K/ps from 1,900 to 700 K, at no pressure. Most compositions were cooled more slowly, but those like this one then tend to crystallise. 1 more of this film's cells was dropped for beginning to crystallise. r²SCAN relaxed the cells to zero pressure, though a cube keeps a shear stress of about 1 GPa, and aged them: it put a vacancy (neutral, and +2) or a proton at each O, or a hydride beside each metal atom, relaxed, undid that and relaxed again, and kept any form that was over 0.04 eV lower with no O–O or metal–metal bond. A wider search can still find lower ones. A sputtered or ALD film isn't made so, and its structure may differ.", "known_errors": "Against PySCF's r²SCAN with all electrons in 11 small molecules, the gradients at In, Ga and Zn were on average 10 to 12% too small with the usual potentials, and 2 to 4% with semicore ones, which free the next s and p shells. With either they were about 4% too small at O, and 3% too large at H. In four cells of amorphous InGaZnO₄, semicore potentials raised In's by 10%, Ga's by 9% and Zn's by 4%. No value here is corrected for that. In five defects' cells with the usual potentials, a cutoff of 600 eV or four k-points moved an element's in r²SCAN by under 1% on average. No larger cell was tried, and no second code has repeated a film.", "lab_check": "Against seven measured couplings of Zn, Ga and O in crystalline oxides and hydroxides, r²SCAN's median miss was 20%, which misses our bar of 15%, LAK's 20% and HSE06's 18%. r²SCAN's were 20 to 26% too small at three Ga, 43% at the one Zn, and up to 17% too large at three O. With semicore potentials, which we tried afterwards, its median miss was 18%. We found none at In or H, or in a film.", "series": "Quadrupole couplings: added H atoms in amorphous In–Zn oxide (In:Zn = 5:1)", "cell": {"name": "cell 3, site 108", "atoms_with_no_defect": "In60 Zn12 O102", "side_Å": 13.24, "film's_density_g/cm³": 6.63}, "charge": "−1", "hydrogen_is": "a hydroxyl", "atoms_within_4_Å_of_the_defect_or_described_below,_by_their_numbers_in_this_cell,_xyz_in_Å": "H 174: 0.00 0.00 0.00; O 72: -0.95 0.03 0.19; O 108: 1.20 1.59 -0.39; O 83: 1.54 -1.29 0.50; In 58: -0.76 2.29 -0.53; In 39: 2.03 0.69 1.28; In 7: 0.61 -2.20 -1.28; In 32: -2.41 -0.48 -1.45; In 41: -1.41 -2.07 1.37; O 149: 1.89 -0.88 -2.27; O 167: -1.49 1.35 -2.37; O 122: -1.02 -1.45 -2.76; In 10: 2.34 1.19 -2.04; O 116: -0.81 2.89 1.50; O 86: -0.71 -3.28 -0.21; O 73: -3.00 -1.58 0.20; O 99: 1.76 0.16 3.22; O 106: -0.30 -2.35 3.12; In 42: -0.43 0.29 -3.88; In 20: -1.95 1.70 2.98; In 23: -0.07 -0.20 4.10", "about_this_form": ["This form is a minimum in r²SCAN, but not in HSE06. Relaxing it in HSE06 in our DFT code led to another structure, with a move of 0.7 Å and a formation energy about 0.2 eV lower. All values here, HSE06's included, are at r²SCAN's structure.", "In r²SCAN this form's highest filled level lies over the conduction edge or within 0.3 eV of it, so in a larger cell the band may take its electrons.", "Its H is bonded as at charge +1, and metals nearby trap the two further electrons. Except in Ga-rich films with no In, such forms nearly always lie over their site's form at +1 in HSE06, even with the Fermi level at the conduction edge.", "The film doesn't go back once this defect is undone, so its changes include a lasting rearrangement."], "nuclei": [{"nucleus": "²H of atom 174", "is": "a hydroxyl's H", "neighbours_(and_how_many_O_each_metal_has)": "nearest O at 0.970 and 2.03 Å; its O has In at 2.26 Å (6 O), In at 2.38 Å (6 O), In at 2.46 Å (6 O)", "C_Q_MHz": {"r²SCAN": 0.277, "LAK": 0.276, "HSE06": 0.279}, "η": {"r²SCAN": 0.03, "LAK": 0.03, "HSE06": 0.03}}, {"nucleus": "¹⁷O of atom 72", "is": "a hydroxyl's O", "neighbours_(and_how_many_O_each_metal_has)": "In at 2.26 Å (6 O), In at 2.38 Å (6 O), In at 2.46 Å (6 O); H at 0.970 Å", "from_the_defect_Å": 0.97, "in_the_perfect_film": "In at 2.10 Å (6 O), In at 2.14 Å (6 O), In at 2.16 Å (6 O), In at 2.40 Å (6 O)", "moved_from_there_Å": 2.22, "in_the_perfect_film_in_r²SCAN": {"C_Q_MHz": -2.38, "η": 0.64}, "C_Q_MHz": {"r²SCAN": -5.36, "LAK": -5.72, "HSE06": -5.36}, "η": {"r²SCAN": 0.34, "LAK": 0.29, "HSE06": 0.36}}, {"nucleus": "¹¹⁵In of atom 20", "is": "a metal with a share of the trapped electrons", "neighbours": "O at 2.09, 2.22, 2.25, 2.37 and 2.40 Å; nearest metal In at 2.89 Å", "from_the_defect_Å": 3.95, "in_the_perfect_film": "O at 2.09, 2.14, 2.17, 2.26, 2.27 and 2.33 Å; nearest metal In at 3.16 Å", "moved_from_there_Å": 0.16, "s_electrons_gained_in_r²SCAN": 0.1, "in_the_perfect_film_in_r²SCAN": {"C_Q_MHz": -240, "η": 0.51}, "C_Q_MHz": {"r²SCAN": -258, "LAK": -271, "HSE06": -279}, "η": {"r²SCAN": 0.73, "LAK": 0.67, "HSE06": 0.7}}, {"nucleus": "¹¹⁵In of atom 23", "is": "a metal with a share of the trapped electrons", "neighbours": "O at 2.07, 2.15, 2.26, 2.33 and 2.37 Å; nearest metal In at 2.89 Å", "from_the_defect_Å": 4.11, "in_the_perfect_film": "O at 2.10, 2.11, 2.12, 2.16, 2.27 and 2.49 Å; nearest metal In at 3.12 Å", "moved_from_there_Å": 0.29, "s_electrons_gained_in_r²SCAN": 0.08, "in_the_perfect_film_in_r²SCAN": {"C_Q_MHz": 322, "η": 0.49}, "C_Q_MHz": {"r²SCAN": 215, "LAK": 222, "HSE06": 231}, "η": {"r²SCAN": 0.88, "LAK": 0.74, "HSE06": 0.78}}], "other_atoms_within_4_Å": {"columns": "the atom (and its neighbours), its distance from the defect in Å, C_Q in MHz in the perfect film in r²SCAN, the same here in r²SCAN, LAK and HSE06, and η here in r²SCAN", "rows": ["O 108 (In3) 2.03 5.42 5.26 4.87 5.53 0.14", "O 83 (In3, was In4) 2.07 4.83 5.65 5.25 5.97 0.12", "In 58 (6 O, was 5 O) 2.47 288 269 268 283 0.24", "In 39 (5 O, was 6 O) 2.50 -269 -214 -214 -225 0.40", "In 7 (5 O) 2.61 -407 -371 -370 -393 0.74", "In 32 (6 O, was 5 O) 2.86 241 -171 -169 -179 0.24", "In 41 (6 O) 2.86 174 391 388 407 0.58", "O 149 (In3) 3.09 5.13 5.41 5.01 5.65 0.48", "O 167 (In4) 3.11 2.54 2.43 2.24 2.63 0.72", "O 122 (In4) 3.29 1.62 1.24 1.24 1.26 0.81", "In 10 (5 O, was 6 O) 3.33 295 180 179 189 0.73", "O 116 (In4) 3.36 2.23 2.63 2.50 2.73 0.53", "O 86 (In3) 3.36 5.23 5.55 5.06 5.88 0.67", "O 73 (In3, was In4) 3.40 2.30 4.24 3.89 4.49 0.49", "O 99 (In3, was In4) 3.67 1.66 3.51 3.16 3.69 0.18", "O 106 (In4) 3.91 -1.51 2.42 2.26 2.44 0.84", "In 42 (5 O) 3.92 -126 163 161 169 0.87"]}, "run_times": ["r²SCAN ground state, with core levels and field gradients, in VASP, 2 runs (174 to 175 atoms): 604 to 612 s each on 16 vCPUs (AMD EPYC, Intel Xeon).", "LAK ground state, with core levels and field gradients, in VASP (175 atoms): 970 s on 16 vCPUs (AMD EPYC).", "HSE06 ground state, with core levels and field gradients, in VASP (175 atoms): 3,807 s on 16 vCPUs (AMD EPYC)."]}